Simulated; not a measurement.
{"formula": "Sr5SnS6", "space_group": "C2/m", "property": "large polarons", "method": {"name": "r²SCAN+rVV10, by Fröhlich's model and Feynman's solution of it, from the band masses, the Born charges and the vibrations at Γ, with the response to a field in r²SCAN", "program": "dft", "known_error": "In our tests on six simple semiconductors and halides, the electrons' coupling lay within 20% of the value that follows from measurements in five (listed by Devreese, arXiv:cond-mat/0004497) and was half of it in CuCl (whose measured phonon we took from memory), and holes, edges of d or f bands and compounds of Pb, Bi or Po weren't tested."}, "notes": ["Spin–orbit coupling is left out. Where an edge is made of the levels of Sn, other than s levels, it can change that carrier's mass severalfold, and the other values change with the mass.", "Masses are in electron masses, at the polar phonons' energy from each band edge, and α is the Fröhlich coupling. The model leaves out short-range forces, which can trap a carrier whatever its α.", "Here k is in the reciprocal vectors of the cell that is given.", "The remaining notes are on the crystal's structure and ground state.", "The gap in r²SCAN+rVV10 is typically 20 to 30% too narrow, by our tests."], "caution": "Some of these results are doubtful; see the notes after them.", "values": {"electron_frohlich_coupling": null, "electron_polaron_binding_meV": null, "electron_polaron_mass_m_e": null, "hole_frohlich_coupling": null, "hole_polaron_binding_meV": null, "hole_polaron_mass_m_e": null, "mean_longitudinal_polar_phonon_meV": 28}, "structure": {"cell": {"a": 7.336, "b": 12.705, "c": 7.334, "beta": 109.46}, "sites": [["Sr", "2a", 0, 0, 0], ["Sr", "4g", 0, 0.3346, 0], ["Sr", "4h", 0, 0.1669, 0.5], ["Sn", "2d", 0, 0.5, 0.5], ["S", "4i", 0.2512, 0, 0.7485], ["S", "8j", 0.2488, 0.3342, 0.7492]], "relaxed_in": "r²SCAN+rVV10", "starting_structure": "a calculated one from the Alexandria database"}, "ground_state": {"method": "r²SCAN+rVV10", "program": "dft", "energy_above_hull_meV_per_atom": 31, "magnetic_order": "none"}, "notes_on_the_results": {"notes": ["ε∞ is 5.17 and ε₀ is 23.0, and 1/ε∞ − 1/ε₀, as a mean over directions, is 0.150. The longitudinal polar modes that screen most lie between 10 and 36 meV. One mean stands for them only roughly.", "Electrons, at the zone-boundary point k = (0, 1, 0): the conductivity mass is 0.43, and α uses ⟨√m⟩² = 0.47. Summed over the polar modes, α is 2.34, and with a mean phonon of 28 meV the length √(ħ/2mω) is 17.1 Å. The polaron is bound by 67.0 meV, and its mass is 0.73. With the band's anisotropy, the coupling is taken to add to the polaron's mass as α = 2.60 would in a round band. By direction and band, the masses run from about 0.33 to 1.2 or more, so one mass stands for them only roughly. None of these numbers for the electrons counts as a value, since in r²SCAN+rVV10 another valley at a point near k = (0.5, 0.5, −0.5), or a flat stretch of the band, lies within 0.05 eV of their edge, and the model leaves that out.", "Holes, at the zone-boundary point k = (0, 0, 0.5): the conductivity mass is 2.0, and α uses ⟨√m⟩² = 2.2. Summed over the polar modes, α is 5.04, and with a mean phonon of 28 meV the length √(ħ/2mω) is 7.9 Å. The polaron is bound by 151 meV, and its mass is 11. By direction and band, the masses run from about 1.4 to 5.2 or more, so one mass stands for them only roughly. None of these numbers for the holes counts as a value, since in r²SCAN+rVV10 another valley at a point near k = (0.45, 0, 0.04), or a flat stretch of the band, lies within 0.05 eV of their edge, and the model leaves that out."]}, "run_times": {"this_property": ["r²SCAN+rVV10 finite-difference Γ-point phonons with their ground state (12 atoms, 60 k-points): 96 s on 16 vCPUs (AMD EPYC).", "r²SCAN DFPT permittivity and Born charges with their ground state (12 atoms, 60 k-points, further k-points of its own for the field's response): 27 s on 16 vCPUs (AMD EPYC).", "r²SCAN+rVV10 single point with band energies, 4 runs (12 atoms, 3×3×3 k-mesh): from 6 s (bands at 38 k-points) to 9 s (bands at 105 k-points) on 16 vCPUs (AMD EPYC), summing to 30 s.", "r²SCAN+rVV10 single point with band energies, 3 runs (12 atoms, 3×3×3 k-mesh): from 11 s (bands at 22 k-points) to 13 s (bands at 24 k-points) on 4 vCPUs (AMD EPYC), summing to 36 s.", "Together these used 43 vCPU-minutes."]}}